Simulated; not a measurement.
{"formula": "Ti10In3Sb3", "space_group": "P-62m", "property": "relaxed structure and formation energy", "method": {"name": "r²SCAN", "program": "dft", "known_error": "On alloys and other crystals with few anions or none in our tests, it missed measured formation enthalpies by 0.05 eV per atom and volumes by 1.5% on average. Its competing phases and elements may have used any of our builds. Put on one zero, their energies agreed within 0.13 meV per atom in nine of ten, but about one magnetic run in fifty ended in another state."}, "notes": ["A learned potential took the relaxation's first steps, and DFT finished it. No distortion of lower symmetry was looked for, except any that an order of spins or orbitals brings, so the crystal may be unstable against one.", "The values with spin–orbit coupling rest on a further run, with no atom moved. All the others leave it out.", "The hull is built from a list of measured and predicted phases of these elements, in the same method. Most of those were relaxed by a learned potential and then loosely by DFT, which in a few left the potential's cell as it was.", "In our tests the cohesive energies of 22 transition metals missed by 0.4 eV per atom on average, and a compound carries its elements' errors in proportion.", "The states at the Fermi level are averaged over about 0.1 eV.", "A label such as Ti1 counts that element's sites, in the structure's order.", "The formation energy is relative to ω-Ti (lower in r²SCAN than its usual form), tetragonal In and rhombohedral Sb.", "Our list of phases has no other structure of this formula, so none was compared."], "structure": {"cell": {"a": 8.031, "c": 5.412}, "sites": [["Ti", "3f", 0.2453, 0, 0], ["Ti", "3g", 0.7591, 0, 0.5], ["Ti", "4h", "1/3", "2/3", 0.2505], ["In", "3f", 0.6095, 0, 0], ["Sb", "3g", 0.3924, 0, 0.5]], "relaxed_in": "r²SCAN", "before_relaxation": {"source": "a guess, made by putting other elements into a structure that a learned potential had relaxed, and scaling its cell", "space_group": "P-62m", "cell": {"a": 8.02, "c": 5.422}, "sites": [["Ti", "3f", 0.2461, 0, 0], ["Ti", "3g", 0.7615, 0, 0.5], ["Ti", "4h", "1/3", "2/3", 0.2393], ["In", "3f", 0.6108, 0, 0], ["Sb", "3g", 0.3984, 0, 0.5]]}}, "values": {"formation_energy_eV_per_atom": -0.369, "energy_above_hull_meV_per_atom": 53, "cohesive_energy_eV_per_atom": 4.22, "band_gap_eV": 0.0, "states_at_fermi_level_per_eV_per_atom": 0.63, "unenhanced_sommerfeld_coefficient_mJ_per_K2_per_mol_of_atoms": 1.49, "density_g_per_cm3": 6.53, "volume_Å3_per_atom": 18.89, "magnetic_order": "none", "formation_energy_with_spin_orbit_eV_per_atom": -0.37, "band_gap_with_spin_orbit_eV": 0.0, "states_at_fermi_level_with_spin_orbit_per_eV_per_atom": 0.63, "dimensions_of_bonding": 3, "is_polar": false, "nearest_neighbours_Å": {"Ti–Ti": 2.7, "Ti–In": 2.75, "Ti–Sb": 2.75}, "neighbours": {"Ti1": "3 In (2 at 2.75 and 1 at 2.93 Å), 2 Sb at 2.95 Å and 10 Ti (4 at 3.34, 4 at 3.38 and 2 at 3.41 Å)", "Ti2": "3 Sb (2 at 2.75 and 1 at 2.94 Å), 2 In at 2.96 Å and 10 Ti (4 at 3.34, 2 at 3.35 and 4 at 3.40 Å)", "Ti3": "8 Ti (2 at 2.70 to 2.71 and 6 at 3.38 to 3.40 Å), 3 Sb at 2.82 Å and 3 In at 2.83 Å", "In": "9 Ti at 2.75 to 2.96 Å and 2 Sb at 3.22 Å", "Sb": "9 Ti at 2.75 to 2.95 Å and 2 In at 3.22 Å"}, "lowest_mixture_of_other_formulas": [{"formula": "Ti5InSb2", "space_group": "I4/mcm", "share_of_atoms": 0.75, "formation_energy_eV_per_atom": -0.483, "structure_is_from": "OQMD"}, {"formula": "Ti2In", "space_group": "I4/mmm", "share_of_atoms": 0.188, "formation_energy_eV_per_atom": -0.227, "structure_is_from": "OQMD"}, {"formula": "TiIn", "space_group": "P4/mmm", "share_of_atoms": 0.062, "formation_energy_eV_per_atom": -0.263, "structure_is_from": "the Materials Project"}], "energy_above_that_mixture_meV_per_atom": 53}, "notes_on_the_results": {"notes": ["No lower state came from starting with parallel or opposed spins."]}, "run_times": {"relaxation_and_ground_state": ["The learned potential PET-MAD, first guess at the structure, which DFT may not use (16 atoms): 16 s on 4 vCPUs (AMD EPYC).", "r²SCAN single point, 10 runs (16 atoms): from 28 s (175 k-points, light settings) to 92 s (175 k-points, spin-polarised, light settings) on 4 vCPUs (Intel Xeon), summing to 11 min.", "r²SCAN single point, 2 runs (spin-polarised, light settings): 38 s (32 atoms, 100 k-points) and 53 s (16 atoms, 175 k-points) on 16 vCPUs.", "r²SCAN relaxation (16 atoms, 175 k-points, 6 steps): 16 s on 16 vCPUs (Intel Xeon).", "r²SCAN single point with band energies (16 atoms, 200 k-points, bands at 78 k-points): 15 s on 16 vCPUs (AMD EPYC).", "r²SCAN single point with density of states (16 atoms, 96 k-points, 768-point k-mesh for the density of states): 17 s on 16 vCPUs (Intel Xeon).", "r²SCAN+SOC single point with density of states (16 atoms, 96 k-points, 768-point k-mesh for the density of states): 48 s on 16 vCPUs (AMD EPYC).", "Together these used 93 vCPU-minutes."]}}